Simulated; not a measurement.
{"formula": "Sc3Mg4Au4", "space_group": "Immm", "property": "optical response and colour of a metal", "method": {"name": "r²SCAN", "program": "dft", "known_error": "In our tests on 21 metals, its reflectance near 633 nm missed the measured one by 4 percentage points in the median, but by 19 to 28 in copper, TiN and AuAl₂, and in an earlier test by 38 in VN."}, "notes": ["The spectrum is that of independent particles, without local fields or spin–orbit coupling. The free electrons' damping isn't calculated, but taken as 0.1 eV. The transitions between bands are smeared by 0.1 eV, and their lifetimes, which would smooth peaks and dips, are left out.", "A reflectance is a flat surface's at normal incidence, and the colour is that of its mirror reflection in daylight. They and ε are means over polarisations. The film is free-standing and has that mean ε, and the sunlight is AM1.5G. The sphere is far smaller than the wavelength, and a value for a range is a mean over photon energy.", "r²SCAN puts the filled d bands of Au too high, so any transitions from them begin too low, in a true metal by some tenths of an eV.", "The lowest plasmon is taken as the first energy at which ε₁ rises through zero with an ε₂ under 2, or under 5 if that zero is sharp. The strongest peak of energy loss can lie far higher. Over 8 eV ε₁ often grazes zero, so the plasmon can be many eV wide, and another zero could have counted. Its energy hasn't been tested against measurement."], "structure": {"cell": {"a": 3.461, "b": 8.064, "c": 15.974}, "sites": [["Sc", "2a", 0, 0, 0], ["Sc", "4j", 0.5, 0, 0.3984], ["Mg", "8l", 0, 0.3128, 0.3339], ["Au", "4h", 0, 0.2064, 0.5], ["Au", "4i", 0, 0, 0.2584]], "relaxed_in": "r²SCAN", "starting_structure": "a calculated one from the Alexandria database"}, "values": {"unscreened_plasma_energy_of_free_electrons_eV": 3.85, "least_unscreened_plasma_energy_over_polarisations_eV": 3.0, "polarisation_of_plasmon_and_onset": "along a", "lowest_plasmon_eV": 11.02, "interband_onset_eV": null, "reflectance_percent": {"450 nm": 52, "550 nm": 63, "633 nm": 64, "650 nm": 65}, "permittivity_at_633_nm": {"ε1": -9.4, "ε2": 15}, "interband_ε2": {"0.5 eV": 79, "0.75 eV": 62, "1 eV": 46, "1.25 eV": 29, "1.5 eV": 21, "2 eV": 14, "3 eV": 8.4, "5 eV": 6.1}, "plasmonic_quality_−ε1/ε2_at_633_nm": 0.64, "colour_CIELAB": {"L*": 83, "a*": -3, "b*": 10, "C*": 10}, "sunlight_absorbed_by_an_opaque_piece_percent": 34, "daylight_through_a_10_nm_film_percent": 31, "width_of_hyperbolic_range_eV": 0.0, "absorption_of_a_small_sphere_in_water_um2_per_um3": {"400 to 700 nm": 25, "700 to 1350 nm": 4.6}, "mean_interband_ε2_from_800_to_2500_nm": 45}, "ground_state": {"method": "r²SCAN", "program": "dft", "energy_above_hull_meV_per_atom": 53, "magnetic_order": "none"}, "notes_on_the_results": {"notes": ["The free electrons' plasma energy is 3.85 eV (4.9 along a, 3.0 along b and 3.4 along c). The plasmon is given for light polarised along a, where the crystal conducts best. That polarisation's ε₁ first rises through zero at 3.89 eV, but with an ε₂ of 5.3 that is too damped to count as a plasmon. The lowest zero that is sharp, or has little loss, is the plasmon at 11.02 eV.", "For light polarised along a, the ε₂ of the transitions between bands is already over 1 at 0.3 eV, the lowest energy that is looked at, so no onset is given. A clear window, in which it stays under 1 just above the plasmon, is looked for only where the plasmon lies under 5 eV.", "At 633 nm, by axis, ε is −12 + 16i along a, −12 + 13i along b and −3.4 + 15i along c. Depending on the polarisation, it reflects 68% along a, 70% along b and 54% along c, a contrast of 16 points.", "Between 0.5 and 5 eV, a small sphere of it in water absorbs with its most prominent peak at 3.76 eV, where its cross-section for each volume is 61 μm² per μm³ and ε is −2.1 + 5.5i for the polarisation that absorbs most. By 5 eV that cross-section has risen further, to 81. The sphere's plasmon needs ε₁ near −3.5 and a small ε₂.", "From 3.89 eV to 4.21 eV, ε₁ is negative for one polarisation and positive for another, and that is the widest of several such stretches. But to count as hyperbolic it has to be larger in size than ε₂ in both, and no such range is 0.05 eV wide. Within that stretch it comes nearest at 4.08 eV, where ε is 1.2 + 6.5i along a, −1.6 + 6.1i along b and −2.5 + 8.3i along c."]}, "run_times": {"this_property": ["r²SCAN single point with independent-particle optics (11 atoms, 320 k-points, 160-point k-mesh for the optics, 157 bands, k·p interpolation between the k-points): 2.2 min on 4 vCPUs (AMD EPYC)."]}}